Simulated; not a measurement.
{"formula": "C6H8MnN8O4", "space_group": "Pnnm", "property": "magnetic ordering temperature, exchange couplings and magnons", "method": {"name": "r²SCAN+rVV10 fit to collinear orders' energies, with a classical Monte Carlo", "program": "The DFT code and UppASD 6.0.2", "known_error": "On insulators in our tests, it came within a quarter of the measured ordering temperature for 8 of 17, and was mostly too high."}, "notes": ["The couplings are from the energies of collinear orders, with the relaxed crystal held. 11 runs were made, in cells of up to 108 atoms. The k-meshes have 8 to 18 points.", "The Curie–Weiss temperature is much rougher than an ordering temperature, and can have the wrong sign where couplings compete.", "A coupling's neighbours are the number of such pairs that an atom of its first site has, on average.", "With the same couplings, quantum spins S would have mean-field and Curie–Weiss temperatures (S + 1)/S times as large as these classical ones.", "For Cr, Mn, Fe and Ni, r²SCAN's couplings are about 1.2 to 2.2 times too strong (judging by Alaei et al., arXiv:2504.15764). Classical spins order too low, which partly hides that in the temperature.", "The remaining notes are on the crystal's structure and ground state.", "Without a U, the gap in r²SCAN+rVV10 of a compound with moments on an open d shell can be several times too narrow.", "r²SCAN+rVV10 can choose the wrong magnetic order, or give one to a crystal that really has none."], "caution": "Some of these results are doubtful; see the notes after them.", "values": {"neel_temperature_K": null, "mean_field_temperature_K": 24, "curie_weiss_temperature_K": -24, "model_keeps_the_order": true, "magnon_bandwidth_meV": 2.5, "fastest_magnon_speed_km_per_s": 2.1, "mean_spins_with_what_they_induce_μB": {"Mn": 5.0}, "chief_couplings": [{"pair": "Mn–Mn", "distance_Å": 5.6, "neighbours": 2, "spins": "opposed", "J_meV": -3.1}, {"pair": "Mn–Mn", "distance_Å": 8.46, "neighbours": 8, "spins": "half opposed", "J_meV": 0.0}]}, "structure": {"cell": {"a": 5.598, "b": 14.326, "c": 7.051}, "sites": [["Mn", "2a", 0, 0, 0], ["C", "4f", 0, 0.5, 0.3899], ["C", "4g", 0.1597, 0.2944, 0], ["C", "4g", 0.1608, 0.7902, 0], ["O", "8h", 0.1976, 0.4898, 0.3086], ["N", "4g", 0.0239, 0.1534, 0], ["N", "4g", 0.0839, 0.7012, 0], ["N", "4g", 0.2287, 0.2069, 0], ["N", "4g", 0.2398, 0.6248, 0], ["H", "4g", 0.2758, 0.3546, 0], ["H", "4g", 0.3484, 0.8082, 0], ["H", "8h", 0.2058, 0.5847, 0.1165]], "relaxed_in": "r²SCAN+rVV10", "starting_structure": "a measured one from the Crystallography Open Database"}, "ground_state": {"method": "r²SCAN+rVV10", "program": "dft", "energy_above_hull_meV_per_atom": 259, "magnetic_order": "antiferromagnetic"}, "notes_on_the_results": {"notes": ["They are fitted to E = −Σ J e·e over pairs of unit vectors, so a positive J favours parallel spins. There are 4 couplings, out to 9.0 Å, which take in those of longer bonds. Of the couplings, 2 are too small to tell from none, and taken as none. The fit misses the energies by 0.00 meV per spin, where those energies span 6.2 meV per spin.", "All of one atom's couplings add up to: Mn +6.20 meV. In such a sum each counts as positive where it favours this order. In the model, parallel spins lie 6.2 meV per spin above this order, with the structure held.", "In the model this order is stable against every small turn, so no spiral, canting or other order lies lower.", "In a classical Monte Carlo (UppASD) it orders at 0.62 K, against 24 K in mean field. Its couplings of over a twentieth of the strongest join the spins only into chains. The Monte Carlo's figure then rests on what little holds the order together, and on the shape of the sample that was simulated, so it isn't given as a value. Whether and where the real crystal orders would also depend on quantum fluctuations and on the anisotropy, which is left out.", "The magnons are from linear spin-wave theory without anisotropy. The long waves' speed in the slowest direction couldn't be settled."]}, "run_times": {"this_property": ["r²SCAN+rVV10 single point, 11 runs (spin-polarised): from 12 s (54 atoms, 18 k-points) to 26 s (108 atoms, 8 k-points) on 16 vCPUs (AMD EPYC), summing to 3.9 min.", "UppASD, classical Heisenberg Monte Carlo temperature scan with the model's ground state and spin waves (4 spins and 20 couplings per cell, supercells of some thousands of spins): 34 s on 16 vCPUs (AMD EPYC).", "Together these used 71 vCPU-minutes."]}}